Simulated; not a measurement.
{"material": "amorphous La₂O₃", "defect": "Tl in place of La", "method": "These results are calculated by density functional theory, in the hybrid HSE06 unless a key names another functional. The film is modelled by 6 periodic cells, with no surface, which were chosen from 9 for a low energy and a wide gap. First the learned potential PET-MAD-S 1.6 quenched them from the melt at about 400 K/ps, with springs to keep hot anions from pairing. r²SCAN then aged each by keeping whichever of over 100 local disturbances lowered it, and r²SCAN+rVV10 relaxed it to zero stress. Plain r²SCAN then relaxed its atoms once more. Each site is a random La atom of a cell. The film only relaxes about the defect, and isn't melted or annealed with it, so an impurity that was there during growth may be bonded otherwise. Our plane-wave PAW DFT code relaxed each charge at fixed volume and spin, first in r²SCAN (500 eV) from distorted starts and from the neighbouring charges' structures, and then in HSE06 (450 eV) from the best of those, at Γ. Spin–orbit coupling and zero-point motion are left out. Charged cells have Kumagai and Oba's correction, and vertical levels that of Gake et al., both in our own code, with the film's dielectric constants from perturbation theory in r²SCAN, at Γ in one to three of its cells.", "known_error": "In our tests, mostly on vacancies, H and main-group guests in oxides and nitrides, a site's thermodynamic level in HSE06 moved by 0.05 eV in VASP at the same structures (root mean square), by 0.2 in a cell four times as large, and by 0.2 with 60% more starts, which moved a mean of six sites by 0.1. Most hardly moved, and a few by 1 eV or more. Those starts moved HSE06's vertical levels by 0.4 eV, and formation energies in both HSE06 and r²SCAN by 0.2, apart from two sites in Si₃N₄. Where we compared them, HSE06's gaps of such cells lay from about 1.5 eV under measured ones (SiO₂ and AlN) to about 1 over (Nb₂O₅), so whether a level near an edge is in a real film's gap isn't settled.", "check_against_measurements": "In HSE06, eleven vertical levels in amorphous oxides were 0.9 eV from measured absorption, photoemission and detrapping energies (root mean square), which misses our bar of 0.6, though an absorption also has the attraction that these leave out. The error in a change was 1.2 eV, against 2.1 for predicting none. HSE06's thermodynamic levels in two silicate glasses failed against redox potentials in melts: under 80% of pairs were in order, and changes were worse than predicting none. A melt compensates each charge and these cells don't, and the errors follow the defect's charge, by about 1 eV for each unit.", "definitions": "A level is the Fermi level at which two relaxed charges are equal in energy, whatever barrier lies between them. A vertical level keeps the atoms of its first charge, and has no attraction between electron and hole. Each method's edges are its own highest filled and lowest empty levels of the same cell with nothing added. They can be tail states, and they and the film's own traps can lie on the miscoordinated atoms that a fast quench leaves. U is the level at which a charge gains an electron less that at which it loses one. It is given only at sites where every carrier is on or beside the defect, and the spin on the Tl changes in both steps with no bond between anions made or broken, so its mean needn't be the difference of the mean levels. A carrier counts as spread if under about half of it lies in a sphere of 15 atoms' volume. So small a cell can't hold a shallow, hydrogen-like state. A state with no unpaired electron is spin-restricted. Each method has its own state of each charge, which is the lowest that it found, except that one with a spread carrier has to be 0.7 eV lower to count, and one with a carrier trapped elsewhere 0.5 eV. Charges that weren't tried can be lower, as the film itself can trap further carriers. A bond is any contact within 0.45 Å of the covalent radii's sum that no third atom bridges at over 80°. Formation energies have the Fermi level at the method's own valence edge, and exchange atoms with hcp Tl and double hcp La. They leave out what the glass itself gained, where undoing the defect shows a gain. If the Tl held all the change, its formal valence would be the charge plus 3. An atom's spin or share is that in its Voronoi cell.", "charges_tried": ["+1", "0", "−1", "−2"], "site": "3 of 6", "place_angstrom": [5.06, 8.24, 4.88], "bonds_of_the_La_that_was_there_in_r2scan": "O at 2.33, O at 2.42, O at 2.42, O at 2.43, O at 2.45, O at 2.56 Å", "the_host_cells_atoms_by_number_of_bonds_in_r2scan": {"La": {"5": 4, "6": 26, "7": 11, "8": 1}, "O": {"3": 3, "4": 49, "5": 10, "6": 1}}, "structure_before_relaxing_made_from_the_r2scan_host": {"lattice_angstrom": [[12.016, 0.162, -0.108], [0.164, 12.496, -0.089], [-0.107, -0.09, 12.37]], "positions_angstrom": {"La1": [8.09, 1.04, 2.44], "La2": [10.42, 8.41, 5.29], "La3": [-0.1, 2.39, 2.33], "La4": [3.98, 11.62, 10.92], "La5": [6.99, 3.82, 8.95], "La6": [6.84, 1.63, 11.67], "La7": [10.46, 0.33, 5.22], "La8": [6.87, 6.96, 11.58], "La9": [8.24, 8.17, 2.29], "La10": [6.95, 2.65, 5.37], "La11": [9.88, 7.03, 9.17], "La12": [1.73, 8.96, 7.64], "La13": [0.61, 5.46, 6.5], "La14": [4.09, 5.59, 7.23], "La15": [5.44, 10.59, 2.0], "La16": [4.31, 4.54, 11.42], "La17": [10.5, 10.83, 1.85], "La18": [2.74, 5.06, 3.24], "La19": [1.53, 2.1, 5.25], "La20": [10.28, 0.56, 11.14], "La21": [1.36, 2.12, 11.33], "La22": [0.82, 9.83, 11.17], "La23": [10.09, 4.97, 3.71], "La24": [1.81, 8.53, 3.94], "La25": [10.39, 3.1, 8.25], "La26": [7.29, 0.26, 8.06], "La27": [10.23, 10.38, 8.37], "La28": [7.69, 10.49, 11.68], "La29": [0.91, -0.04, 8.38], "La30": [6.61, 9.13, 8.41], "La31": [4.17, 1.62, 1.96], "La32": [3.94, 2.12, 8.11], "La33": [3.46, 7.8, 0.71], "La34": [1.84, 11.6, 1.88], "La35": [6.62, 4.45, 1.97], "La36": [7.77, 6.21, 6.21], "La37": [7.89, 10.69, 4.97], "La38": [4.38, 11.75, 5.57], "La39": [9.56, 4.2, 12.11], "La40": [11.58, 7.22, 1.03], "La41": [1.01, 6.06, 10.17], "O42": [9.82, 9.05, 0.65], "O43": [1.26, 7.61, 11.94], "O44": [11.86, 8.51, 9.18], "O45": [8.92, 2.59, 10.29], "O46": [5.72, 7.41, 7.06], "O47": [6.34, 10.86, 6.94], "O48": [0.58, 9.56, 2.28], "O49": [10.22, 6.06, 5.81], "O50": [6.15, 2.35, 3.12], "O51": [3.91, 8.79, 2.81], "O52": [0.32, 0.38, 3.64], "O53": [2.62, 3.73, 6.58], "O54": [11.26, 2.4, 12.38], "O55": [11.62, 11.53, 9.78], "O56": [3.37, 6.47, 4.98], "O57": [8.02, 0.51, 4.67], "O58": [4.53, 4.22, 9.1], "O59": [2.13, 6.62, 8.14], "O60": [2.72, 0.95, 9.76], "O61": [5.93, 1.59, 9.54], "O62": [8.09, 8.43, 10.17], "O63": [5.25, 2.86, 0.33], "O64": [6.81, 4.64, 11.18], "O65": [5.87, 10.48, 10.16], "O66": [5.72, 10.38, 4.26], "O67": [11.59, 5.16, 8.44], "O68": [8.32, 2.35, 7.31], "O69": [7.88, 10.73, 2.4], "O70": [11.08, 4.86, 1.6], "O71": [0.34, 4.13, 4.52], "O72": [11.8, 1.82, 9.55], "O73": [8.12, 6.11, 1.14], "O74": [1.67, 6.81, 2.33], "O75": [3.26, 9.58, 5.79], "O76": [7.74, 4.77, 4.2], "O77": [6.17, 4.46, 6.73], "O78": [0.59, 7.74, 5.82], "O79": [8.89, 12.37, 12.69], "O80": [10.71, 6.13, 11.22], "O81": [5.46, 1.21, 6.56], "O82": [3.86, 12.18, 3.16], "O83": [8.54, 5.4, 8.36], "O84": [1.99, 4.29, 11.29], "O85": [2.57, 0.61, 6.73], "O86": [9.27, 11.73, 6.82], "O87": [14.35, 10.63, 9.37], "O88": [2.57, 0.74, 0.43], "O89": [5.75, -0.14, 0.42], "O90": [3.02, 10.16, 12.54], "O91": [4.43, 5.47, 1.65], "O92": [7.6, 8.12, 4.58], "O93": [12.02, 11.83, 0.25], "O94": [8.65, 11.66, 9.81], "O95": [4.6, 6.82, 11.29], "O96": [10.21, 10.54, 4.2], "O97": [9.96, 2.22, 3.42], "O98": [6.44, 8.77, 0.72], "O99": [10.35, 7.37, 3.17], "O100": [0.09, 10.6, 7.09], "O101": [2.34, 2.74, 2.95], "O102": [8.15, 2.97, 0.99], "O103": [11.69, 1.76, 6.62], "O104": [8.92, 8.48, 7.31], "Tl105": [5.06, 8.24, 4.88]}}, "gap_in_hse06_ev": 4.67, "gap_in_r2scan_ev": 3.67, "levels": [{"charges": "+1/0", "above_valence_edge_in_hse06_ev": 0.34, "below_conduction_edge_in_hse06_ev": 4.32, "above_valence_edge_in_r2scan_ev": 0.11, "notes_on_hse06": ["Here the spin changes on the atoms beside the Tl, and hardly on the Tl itself."]}, {"charges": "0/−1", "above_valence_edge_in_hse06_ev": 2.54, "below_conduction_edge_in_hse06_ev": 2.13, "above_valence_edge_in_r2scan_ev": 1.73}, {"charges": "−1/−2", "above_valence_edge_in_hse06_ev": 1.49, "below_conduction_edge_in_hse06_ev": 3.17, "above_valence_edge_in_r2scan_ev": 0.85}, {"charges": "0/−2", "above_valence_edge_in_hse06_ev": 2.02, "below_conduction_edge_in_hse06_ev": 2.65, "above_valence_edge_in_r2scan_ev": 1.29}], "vertical_levels": [{"from_charge": "+1", "to_charge": "0", "above_valence_edge_in_hse06_ev": 1.77, "below_conduction_edge_in_hse06_ev": 2.9}, {"from_charge": "0", "to_charge": "−1", "above_valence_edge_in_hse06_ev": 4.09, "below_conduction_edge_in_hse06_ev": 0.57}, {"from_charge": "−1", "to_charge": "0", "above_valence_edge_in_hse06_ev": 0.88, "below_conduction_edge_in_hse06_ev": 3.78}, {"from_charge": "−1", "to_charge": "−2", "above_valence_edge_in_hse06_ev": 3.02, "below_conduction_edge_in_hse06_ev": 1.65}, {"from_charge": "−2", "to_charge": "−1", "above_valence_edge_in_hse06_ev": 0.26, "below_conduction_edge_in_hse06_ev": 4.4}], "u_by_charge_in_hse06_ev": {"−1": -1.04}, "states_in_hse06": [{"charge": "+1", "unpaired_electrons": 1, "carriers": "on or beside the defect", "lowest_of_the_charges_tried_at_fermi_levels": "below 0.34 eV", "formation_energy_in_r2scan_ev": 6.93, "correction_included_in_hse06_ev": -0.01, "bonds_of_the_added_Tl": "O at 2.09, O at 2.14, O at 2.15, O at 2.22 Å", "atoms_with_most_spin": [{"atom": "O51", "spin": 0.68, "from_the_added_atom_angstrom": 2.6, "bonds": "La at 2.49, La at 2.49, La at 2.52 Å"}, {"atom": "O66", "spin": 0.28, "from_the_added_atom_angstrom": 2.1, "bonds": "Tl at 2.09, La at 2.38, La at 2.49, La at 2.60 Å"}], "other_minima": [{"uncorrected_energy_over_this_in_hse06_ev": -0.39, "unpaired_electrons": 1, "carriers": "some trapped elsewhere in the film"}, {"uncorrected_energy_over_this_in_hse06_ev": -0.34, "unpaired_electrons": 1, "carriers": "some trapped elsewhere in the film"}], "unpaired_electrons_tried_in_either_method": [1], "starts": {"HSE06": 4, "r²SCAN": 16}, "largest_force_ev_per_angstrom": 0.028, "relaxed_positions_of_atoms_that_moved_over_0.15_angstrom": {"La13": [0.48, 5.42, 6.56], "La25": [10.44, 2.94, 8.27], "La36": [7.65, 6.29, 6.11], "O46": [5.61, 7.52, 6.96], "O51": [3.83, 9.02, 2.84], "O66": [5.59, 9.91, 4.17], "O67": [11.41, 5.11, 8.47], "O69": [7.77, 10.81, 2.48], "O71": [0.2, 4.06, 4.63], "O75": [3.05, 9.65, 5.82], "O82": [4.05, 12.2, 3.16], "O83": [7.97, 5.94, 8.49], "O89": [5.82, -0.23, 0.24], "O92": [8.0, 8.18, 4.6], "O97": [9.98, 2.05, 3.35], "Tl105": [4.7, 8.32, 5.19]}}, {"charge": "0", "unpaired_electrons": 0, "lowest_of_the_charges_tried_at_fermi_levels": "above 0.34 eV and below 2.02 eV", "formation_energy_in_r2scan_ev": 7.04, "bonds_of_the_added_Tl": "O at 2.14, O at 2.18, O at 2.24, O at 2.26, O at 2.33 Å", "other_minima": [{"uncorrected_energy_over_this_in_hse06_ev": 0.11, "unpaired_electrons": 0}], "unpaired_electrons_tried_in_either_method": [0], "starts": {"HSE06": 4, "r²SCAN": 11}, "largest_force_ev_per_angstrom": 0.018, "relaxed_positions_of_atoms_that_moved_over_0.15_angstrom": {"La5": [6.99, 3.98, 8.88], "La25": [10.46, 2.95, 8.26], "La36": [7.63, 6.36, 6.07], "O46": [5.6, 7.61, 6.76], "O49": [10.08, 6.11, 5.86], "O61": [5.98, 1.74, 9.46], "O62": [8.17, 8.63, 10.17], "O66": [5.71, 10.22, 4.34], "O67": [11.4, 5.13, 8.43], "O68": [8.32, 2.55, 7.28], "O71": [0.21, 4.06, 4.6], "O75": [3.07, 9.65, 5.78], "O77": [6.11, 4.54, 6.61], "O83": [7.81, 6.12, 8.54], "O86": [9.32, 11.88, 6.84], "O92": [7.99, 8.19, 4.55], "O94": [8.61, 11.86, 9.82], "O104": [8.92, 8.68, 7.28], "Tl105": [4.73, 8.37, 4.95]}}, {"charge": "−1", "unpaired_electrons": 1, "carriers": "on or beside the defect", "formation_energy_in_r2scan_ev": 8.77, "correction_included_in_hse06_ev": 0.13, "bonds_of_the_added_Tl": "O at 2.26, O at 2.37, O at 2.41, O at 2.45 Å", "atoms_with_most_spin": [{"atom": "Tl105", "spin": 0.38}, {"atom": "O46", "spin": 0.22, "from_the_added_atom_angstrom": 2.4, "bonds": "La at 2.35, Tl at 2.41, La at 2.48, La at 2.52 Å"}, {"atom": "O51", "spin": 0.15, "from_the_added_atom_angstrom": 2.4, "bonds": "La at 2.36, La at 2.39, Tl at 2.45, La at 2.48 Å"}], "unpaired_electrons_tried_in_either_method": [1], "starts": {"HSE06": 1, "r²SCAN": 16}, "largest_force_ev_per_angstrom": 0.007, "relaxed_positions_of_atoms_that_moved_over_0.15_angstrom": {"La36": [7.69, 6.3, 6.11], "O48": [0.63, 9.61, 2.44], "O56": [2.87, 6.25, 5.05], "O83": [8.35, 5.63, 8.31], "O92": [8.02, 8.21, 4.59]}}, {"charge": "−2", "unpaired_electrons": 0, "carriers": "on or beside the defect", "lowest_of_the_charges_tried_at_fermi_levels": "above 2.02 eV", "formation_energy_in_r2scan_ev": 9.62, "correction_included_in_hse06_ev": 0.35, "bonds_of_the_added_Tl": "O at 2.33 Å", "unpaired_electrons_tried_in_either_method": [0, 2], "starts": {"HSE06": 2, "r²SCAN": 24}, "largest_force_ev_per_angstrom": 0.032, "relaxed_positions_of_atoms_that_moved_over_0.15_angstrom": {"La24": [1.95, 8.43, 4.06], "La34": [1.92, 11.43, 1.93], "La38": [4.36, 11.57, 5.6], "O46": [5.84, 7.32, 7.29], "O48": [0.58, 9.58, 2.49], "O51": [3.68, 9.09, 2.61], "O56": [2.79, 6.22, 5.07], "O75": [3.05, 9.65, 5.85], "O90": [2.89, 10.15, 12.4], "O92": [8.02, 8.2, 4.6], "Tl105": [5.27, 7.96, 4.51]}}]}